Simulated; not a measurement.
{"formula": "MgZn6Ga8", "space_group": "R-3", "property": "plasma frequency and Fermi velocity", "method": {"name": "r²SCAN", "program": "The DFT code and BoltzTraP2 26.3.1", "known_error": "In our tests on 28 metals, its plasma frequencies missed the measured ones by 13% in the median and were mostly too high, most of all in the magnets Fe and FeSn, at 1.7 and 2.6 times the measured."}, "notes": ["BoltzTraP2 interpolated the bands from 8455 irreducible k-points. The sums over the Fermi surface are at 300 K, without spin–orbit coupling. The plasma frequency is Drude's, unscreened. All electrons are taken to have one mean free path λ, which isn't calculated. Correlations that make electrons heavier are left out."], "structure": {"cell": {"a": 7.391, "c": 17.105}, "sites": [["Mg", "3a", 0, 0, 0], ["Zn", "18f", 0.0247, 0.3651, 0.932], ["Ga", "6c", 0, 0, 0.3483], ["Ga", "18f", 0.0191, 0.3253, 0.1124]], "relaxed_in": "r²SCAN", "starting_structure": "a calculated one from the Alexandria database"}, "values": {"plasma_frequency_eV": 6.47, "rms_fermi_velocity_1e5_m_per_s": 9.45, "resistivity_times_mean_free_path_1e-16_ohm_m2": 11.8, "lowest_plasma_frequency_eV": 6.14, "highest_plasma_frequency_eV": 7.08, "resistivity_times_mean_free_path_along_best_axis_1e-16_ohm_m2": 10.1, "resistivity_times_mean_free_path_along_worst_axis_1e-16_ohm_m2": 12.9}, "ground_state": {"method": "r²SCAN", "program": "dft", "energy_above_hull_meV_per_atom": 129, "magnetic_order": "none"}, "notes_on_the_results": {"notes": ["The plasma frequency is 6.14 eV in the ab plane and 7.08 along c, with a root mean square of 6.47. On their own k-mesh, these sums have 0.32 states per eV and atom at the Fermi level.", "The resistivity times λ is 12.9 × 10⁻¹⁶ Ω m² in the ab plane and 10.1 along c, with a harmonic mean of 11.8."]}, "run_times": {"this_property": ["r²SCAN single point with band energies, 16 runs (15 atoms, 162 k-points): from 17 s (bands at 56 k-points) to 4.0 min (bands at 1,691 k-points) on 16 vCPUs, summing to 16 min.", "BoltzTraP2, band interpolation and Boltzmann transport, 5 runs (15 atoms, 8 bands): from 7 s (56 irreducible k-points) to 60 s (2,940 irreducible k-points) on 4 vCPUs (AMD EPYC), summing to 1.8 min.", "BoltzTraP2, band interpolation and Boltzmann transport (15 atoms, 8 bands, 8,455 irreducible k-points): 3.4 min on 32 vCPUs (AMD EPYC).", "Together these used 6.2 vCPU-hours."]}}